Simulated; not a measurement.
{"formula": "NbCrB4", "space_group": "Immm", "property": "orbital make-up of the electronic states", "method": {"name": "r²SCAN, with Löwdin's projections of the states", "program": "our DFT code", "known_error": "In our tests on 61 crystals, our DFT code and VASP agreed within 0.05 eV on a centre and 1 point on a share nine times in ten, but another choice of orbitals often changes a share by 10 to 60% of itself, and typically moves a centre by 0.1 eV, or by 0.3 for an early metal's d and 0.7 for a metal's p."}, "notes": ["Our DFT code projects the states on free atoms' orbitals, made orthogonal by Löwdin's method, and our own script averages over energy, so counts and shares are approximate.", "A shell's centre is the mean energy of the middle 80% of its filled states, over all its element's atoms, and its marks are the means around their 10% and 90% points. Its count includes its share of the bonds, so a formally empty shell has one too.", "Energies are from the Fermi level, and states are counted down to −17 eV. A shell may have gaps between its marks, so its centre is a mean and needn't be a level. Weight in a distant band can pull a mark far out, and the centre too.", "Densities of states are of both spins, and are converged to about 5%, except beside narrow peaks and in dips. Those at the Fermi level are averaged over about 0.1 eV, so beside a steep edge they take in its tail.", "The rest of the states lies in shells that aren't named, such as most elements' outer s, or in no orbital, as between the atoms. Most metals' empty p shells aren't projected on, so their neighbours' counts and shares take in part of that weight.", "The remaining notes are on the crystal's structure and ground state.", "r²SCAN puts the magnetic metals Cr, Fe and Co too low in energy beside many of their compounds, so one that has been made can seem unstable, most of all where that element is among its competing phases.", "r²SCAN can give a metal moments that are too large, or that the real one lacks, and can choose the wrong order."], "caution": "The crystal's structure or ground state is in some doubt; see the notes after the results.", "structure": {"cell": {"a": 3.041, "b": 5.27, "c": 6.533}, "sites": [["Nb", "2a", 0, 0, 0], ["Cr", "2c", 0.5, 0.5, 0], ["B", "8l", 0, 0.3326, 0.2474]], "relaxed_in": "r²SCAN", "starting_structure": "a calculated one from the Open Quantum Materials Database"}, "values": {"filled_shells": {"Nb 4d": {"electrons_per_atom": 4.1, "centre_eV": -4.46, "lower_mark_eV": -9.9, "upper_mark_eV": -0.9}, "Cr 3d": {"electrons_per_atom": 5.0, "centre_eV": -2.55, "lower_mark_eV": -6.4, "upper_mark_eV": -0.4}, "B 2p": {"electrons_per_atom": 2.5, "centre_eV": -5.78, "lower_mark_eV": -10.5, "upper_mark_eV": -2.7}}, "states_at_the_fermi_level_per_eV_per_atom": 0.27, "mean_states_per_eV_per_atom_in_ranges_from_the_fermi_level": {"−1.5 to 0 eV": 0.34, "−0.3 to 0 eV": 0.37, "0 to 0.3 eV": 0.21, "0 to 1.5 eV": 0.35}, "shares_at_the_fermi_level_percent": {"Cr 3d": 53, "Nb 4d": 26, "B 2p": 18, "the rest": 3}, "states_at_the_fermi_level_per_eV_per_atom_of_its_element": {"Nb 4d": 0.42, "Cr 3d": 0.85, "B 2p": 0.072}}, "ground_state": {"method": "r²SCAN", "program": "our DFT code", "energy_above_hull_meV_per_atom": 48, "magnetic_order": "antiferromagnetic"}, "notes_on_the_results": {"notes": ["Within 1.5 eV of the Fermi level the density of states, per eV and atom and averaged over about 0.1 eV, is highest (0.53) at +1.15 eV. Within 1.5 eV of the Fermi level it is lowest (0.13) at the lower end of that range.", "The remaining notes are on the crystal's structure and ground state.", "In its magnetic order, a distortion strains the crystal by up to 0.2%, which is averaged out in the structure that is given."]}, "run_times": {"this_property": ["Our DFT code, r²SCAN single point with density of states (12 atoms, 720 k-points, 4,232-point k-mesh for the density of states, spin-polarised): 28 s on 16 vCPUs (AMD EPYC)."]}}